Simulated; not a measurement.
{"formula": "C8H4F3N", "space_group": "P2_1/c", "property": "point defect", "of": {"defect": "C vacancy", "site": ["C", "4e", 0.2838, 0.5937, 0.037]}, "method": {"name": "DD-RSH-CAM supercell at one k-point, with the atoms held where r²SCAN+rVV10 left them after a search in PBEsol, and corrected for its size", "program": "VASP 6.6.1, with our DFT code for the band gap and the permittivities, and pydefect 0.10.1 for the correction"}, "notes": ["Charges from +2 to −2 were calculated, in a supercell of 128 atoms whose images lie 9.9 Å apart. There, at one mean-value k-point, away from Γ, VASP relaxed ten defect structures with PBEsol, and then, with r²SCAN+rVV10, the best at each charge that the defect held. A relaxation stops, often at its first step in the second functional, once it is predicted to gain under 4 meV more in the first or 8 meV in the second, and that gain is counted. One that runs out of steps may have up to 50 meV left. The size correction (after Kumagai and Oba) uses a static permittivity of 2.7 to 3.2 by axis. Of three sites it is on the one that is lowest at a charge of 0, by 0.00 and 2.31 eV in PBEsol. Its other charges were started only there, and on another site its levels may differ. Of the eight sites that C has, only three were calculated.", "The remaining notes are on the crystal's structure and ground state.", "In a crystal of molecules, the gap in r²SCAN+rVV10 was typically 35 to 45% narrower than by G₀W₀ in our tests."], "caution": "Some of these results are doubtful; see the notes after them.", "values": {"stable_charges": null, "transition_levels": null}, "structure": {"cell": {"a": 7.926, "b": 5.893, "c": 15.403, "beta": 109.05}, "sites": [["C", "4e", 0.1589, 0.2392, 0.071], ["C", "4e", 0.1654, 0.1869, 0.4162], ["C", "4e", 0.2034, 0.1166, 0.5075], ["C", "4e", 0.2115, 0.0487, 0.3549], ["C", "4e", 0.2838, 0.5937, 0.037], ["C", "4e", 0.2931, 0.6593, 0.8847], ["C", "4e", 0.3274, 0.7315, 0.9747], ["C", "4e", 0.3415, 0.6936, 0.317], ["H", "4e", 0.0982, 0.1528, 0.894], ["H", "4e", 0.1837, 0.1012, 0.2842], ["H", "4e", 0.3106, 0.6482, 0.1074], ["H", "4e", 0.3877, 0.6049, 0.4966], ["N", "4e", 0.1241, 0.1209, 0.1226], ["F", "4e", 0.1957, 0.6113, 0.2517], ["F", "4e", 0.4359, 0.6915, 0.7728], ["F", "4e", 0.4404, 0.5131, 0.3572]], "relaxed_in": "r²SCAN+rVV10", "starting_structure": "a measured one from the Crystallography Open Database"}, "ground_state": {"method": "r²SCAN+rVV10", "program": "our DFT code", "energy_above_hull_meV_per_atom": 314, "magnetic_order": "none"}, "notes_on_the_results": {"notes": ["VASP then ran DD-RSH-CAM on three of the defect's structures and on the perfect cell, with the atoms held. Those are the states that were stable in r²SCAN or might become so, and the hybrid hasn't tested any other charge. The valence-band top is the perfect cell's highest level, moved by r²SCAN's step from its k-point to the true top, and the gap of 6.7 eV is DD-RSH-CAM's by our DFT code. DD-RSH-CAM's share of exact exchange falls from 100% at short range to 39% at long range, which is the inverse of the crystal's electronic permittivity, and is half way between at 0.4 Å.", "Its levels in DD-RSH-CAM aren't settled, since not every run finished soundly.", "Counting from the valence-band top, the study from r²SCAN+rVV10's energies, in HSE06's gap of 4.8 eV, has (+1/0) at 0.17 eV. That puts (+1/0) 4.60 eV below HSE06's conduction-band bottom. Not all of that study's levels are settled.", "These further numbers aren't settled. By DD-RSH-CAM's own states, at +1 and 0, (+1/0) lies 0.83 eV above the valence-band top.", "The remaining notes are on the crystal's structure and ground state.", "Its volume ends 7% smaller than in the measured structure from which it began. The calculation leaves out thermal and zero-point expansion."], "on_the_method": {"known_error": "This sort of defect wasn't checked systematically, but donors' levels deeper than 0.1 eV were 0.4 eV from measured ones on average, and anion vacancies' 0.2 eV."}}, "run_times": {"this_property": ["Our DFT code, r²SCAN DFPT permittivity and Born charges with their ground state (64 atoms, 18 k-points, further k-points of its own for the field's response): 52 s on 16 vCPUs (Intel Xeon).", "Our DFT code, RPA@r²SCAN dielectric matrix at one q-point with its ground state (64 atoms, 2 k-points, 2,837 empty bands, 100 eV screening cutoff): 5.6 min on 16 vCPUs (Intel Xeon).", "Our DFT code, DD-RSH-CAM single point (64 atoms, 8 k-points): 2.1 min on 16 vCPUs (AMD EPYC).", "Our DFT code, DD-RSH-CAM's screened stand-in single point with band energies (64 atoms, 8 k-points, bands at 2 k-points): 3.3 min on 16 vCPUs (AMD EPYC).", "Our DFT code, r²SCAN single point, 2 runs (64 atoms): 9 s (18 k-points) and 19 s (60 k-points) on 16 vCPUs (AMD EPYC).", "Our DFT code, r²SCAN single point with band energies, 4 runs (64 atoms): from 13 s (32 k-points, bands at 4 k-points) to 37 s (18 k-points, bands at 89 k-points) on 16 vCPUs (AMD EPYC), summing to 1.7 min.", "Our DFT code, HSE06 single point with band energies (64 atoms, 8 k-points, bands at 2 k-points): 3.9 min on 16 vCPUs (AMD EPYC).", "Our DFT code, r²SCAN DFPT Γ-point phonons, permittivity and Born charges with their ground state (64 atoms, 18 k-points, further k-points of its own for the field's response): 2.9 min on 16 vCPUs (AMD EPYC).", "pydefect, finite-size charge corrections, 10 runs: 2 to 3 s each on 4 vCPUs, summing to 26 s.", "Its runs, timed or not, include those on the perfect crystal, and the semilocal search for the defect's structures."]}}